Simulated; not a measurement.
{"formula": "Sm2Ir3Ge5", "space_group": "Ibam", "property": "Bader charges", "method": {"name": "r²SCAN, with Bader's analysis of the density", "program": "our DFT code", "known_error": "In our tests on ten compounds of lanthanides with 4f in the core, our DFT code's charge on the lanthanide was 0.03 to 0.08 e higher than VASP's, and no other element's differed by more."}, "notes": ["Sites are numbered by element in the order of the structure's list, and are given only where an element's atoms differ by 0.05 e or more.", "A Bader charge is not an oxidation state: in a salt it's usually smaller, and in an alloy it also counts how the atoms share the space.", "Our own script averages the atoms' charges, and gives any maximum of the density on a bond between two like atoms of a non-metal or metalloid to those atoms.", "Electrons between the atoms, as in an electride, count as an atom's unless the density has a maximum there.", "The values leave out spin–orbit coupling.", "The remaining notes are on the crystal's structure and ground state.", "Sm is calculated as trivalent, with its 4f electrons held in the core, so their moment and levels are left out. Its PAW file is pslibrary's, regenerated with an added f projector that was set by agreement with VASP.", "The ground state's values with spin–orbit coupling are our DFT code's without it, plus the changes that VASP finds in r²SCAN, since our DFT code can't add it with our PAW files that hold 4f electrons in the core."], "structure": {"cell": {"a": 10.188, "b": 11.82, "c": 6.054}, "sites": [["Sm", "8j", 0.2275, 0.3672, 0], ["Ir", "4a", 0, 0, 0.25], ["Ir", "8j", 0.1107, 0.6414, 0], ["Ge", "4b", 0.5, 0, 0.25], ["Ge", "8g", 0, 0.2249, 0.25], ["Ge", "8j", 0.16, 0.0997, 0]], "relaxed_in": "r²SCAN", "starting_structure": "a calculated one from the Materials Project"}, "values": {"mean_charges_e": {"Sm": 1.64, "Ir": -1.18, "Ge": 0.05}, "charges_of_unlike_sites_e": {"Ir1": -0.93, "Ir2": -1.31, "Ge1": 0.16, "Ge2": 0.07, "Ge3": -0.02}, "mean_basin_volumes_Å3": {"Sm": 17.9, "Ir": 22.0, "Ge": 16.1}}, "ground_state": {"method": "r²SCAN", "program": "our DFT code", "energy_above_hull_meV_per_atom": 0, "magnetic_order_without_4f_moments": "none"}, "run_times": {"this_property": ["Our DFT code, r²SCAN single point with Bader charges (20 atoms, 288 k-points): 33 s on 16 vCPUs (AMD EPYC)."]}}